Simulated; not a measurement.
{"formula": "Hf2VS4", "space_group": "C2/m", "property": "Bader charges", "method": {"name": "r²SCAN, with Bader's analysis of the density", "program": "our DFT code", "known_error": "In our tests on over 100 crystals, our DFT code's and VASP's mean charges of an element differed by 0.01 e in the median, and by about 0.3 e at most, in perchlorates, where our DFT code's match a calculation with all the electrons."}, "notes": ["Sites are numbered by element in the order of the structure's list, and are given only where an element's atoms differ by 0.05 e or more.", "A Bader charge is not an oxidation state: in a salt it's usually smaller, and in an alloy it also counts how the atoms share the space.", "Our own script averages the atoms' charges, and gives any maximum of the density on a bond between two like atoms of a non-metal or metalloid to those atoms.", "Electrons between the atoms, as in an electride, count as an atom's unless the density has a maximum there.", "The values leave out spin–orbit coupling.", "The remaining notes are on the crystal's structure and ground state.", "Without a U, r²SCAN can turn an insulating sulfide or selenide with moments into a metal, as r²SCAN did GaV₄S₈ in our tests, though most such metals had no gap in HSE06 either.", "r²SCAN can give a metal moments that are too large, or that the real one lacks, and can choose the wrong order."], "structure": {"cell": {"a": 13.562, "b": 3.501, "c": 6.182, "beta": 117.24}, "sites": [["Hf", "4i", 0.2569, 0, 0.2451], ["V", "2a", 0, 0, 0], ["S", "4i", 0.1181, 0, 0.7935], ["S", "4i", 0.3759, 0, 0.7138]], "relaxed_in": "r²SCAN", "starting_structure": "a calculated one from the Alexandria database"}, "values": {"mean_charges_e": {"Hf": 1.94, "V": 1.31, "S": -1.3}, "charges_of_unlike_sites_e": {"S1": -1.26, "S2": -1.34}, "mean_basin_volumes_Å3": {"Hf": 12.8, "V": 10.7, "S": 23.6}}, "ground_state": {"method": "r²SCAN", "program": "our DFT code", "energy_above_hull_meV_per_atom": 23, "magnetic_order": "antiferromagnetic"}, "run_times": {"this_property": ["Our DFT code, r²SCAN single point with Bader charges (28 atoms, 192 k-points, spin-polarised): 14 min on 16 vCPUs (AMD EPYC)."]}}